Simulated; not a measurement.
{"material": "Hf5ZnSb3", "space_group": "P6_3/mcm (193)", "method": "Plane-wave PAW DFT in our DFT code, on a perfect, fully ordered crystal, which may really be disordered, or stable only at another pressure or temperature. The main method, r²SCAN, relaxed it at 0 K within its space group, and searched its primitive cell for a lower electronic or magnetic state. Its Fermi surface is in r²SCAN, PBEsol, LAK (the meta-GGA of Lebeda, Aschebrock and Kümmel), HSE06 and r²SCAN with spin–orbit coupling, all from that structure and any moments, with no further search. Spin–orbit coupling is left out unless it's named. The interpolated bands were cut into sheets at a row of energies, for a thermal mean at 295 K, and Chambers's formula was summed over the electrons' semiclassical orbits on them, without magnetic breakdown. Except in any section on phonons, the scattering isn't calculated. Every state is assumed to have either the same mean free path λ or the same relaxation time, whose size then cancels from the weak-field Hall coefficient. In r²SCAN, PBEsol, LAK, HSE06 and r²SCAN with spin–orbit coupling the sheets are the program's coarser ones, since the run with the usual ones failed. The Hall tensors for assumed scattering in r²SCAN, PBEsol, LAK, HSE06 and r²SCAN with spin–orbit coupling, at 295 K, and any bands' parts of them, come instead from further runs, in which our own code summed the weak-field limit of Chambers's formula over the sheets' triangles, with no orbits. Those sheets were cut at the usual accuracy, though in PBEsol and r²SCAN with spin–orbit coupling without the program's optional refinement.", "definitions": "The Hall tensor R is that of E = (R B) × J, and is negative for electrons. Its mean is a third of its trace. The Hall density is 1/|eR|, from that mean, and counts the carriers only for a single round pocket. ρλ is the resistivity times an equal path, and its mean is that of the mean conductivity. The Hall mobility is the size of the mean R over the mean resistivity, so in an anisotropic metal it mixes directions. It's left out where the anisotropy is extreme, or puts it above the mobility for every choice of axes. The ballistic conductance is per area of the named plane. x lies along a, y in the plane of a and b, and z at right angles to both.", "tests": "Our tests, as shares of a Hall tensor's largest component (or of 0.5e-10 m³/C, if that is more), for assumed scattering: in the main method, finer meshes and sheets moved about 4,000 metals' tensors at 0 K by a median 0.3%, about one in 100 by over 10%, and the worst by 56%. Our own sum over the triangles stands in for the orbits where the usual sheets failed, where ρλ differs over tenfold between directions, or where the tensors at 0 and 295 K lie very far apart. In PBEsol, VASP with BoltzTraP2 repeated 131 cells of up to 8 atoms within a median 2.5% for equal paths and 5% for equal times, though a tenth were over about 20% off, and the worst 73%. The finer settings moved the mean transverse magnetoresistance at 100 T nm by a median 0.3% of itself and up to 20%, where it's over 0.001%. HSE06's k-mesh is twice as coarse as the others', and neither it nor the phonons' meshes were tested.", "lab_check": "Our Hall coefficients missed their lab check, which was fixed beforehand for equal paths. In 15 nonmagnetic compounds at room temperature, two of them silicides and none an aluminide, the main method's differed from the measured ones by a median 59%, with one sign wrong, and 5 of 14 elements' signs were wrong too. For equal times the compounds' differed by 57%, with no sign wrong. With the phonons' own scattering they differed by 39%, with no sign wrong, in the 14 that gave a value. Most of the measurements are of films or were read off figures, and three doubtful ones were left out. Other studies of three of our worst misses, which we looked for only afterwards, differ from those used by up to tenfold and lie nearer to ours, so these figures may overstate our errors up to twofold.", "series": ["Crystals in P6_3/mcm with 4+6 Hf, 6 Sb and 2 X in the primitive cell: Hall coefficients"], "doubts": ["Some of these results are doubtful; see the notes after them."], "with_the_phonons'_scattering": "Its phonons weren't calculated, so its stability is unchecked too.", "Hall_coefficient_at_295_K_for_assumed_scattering_1e-10_m3_C": {"r²SCAN": {"equal_mean_free_paths": {"field along a": 5.24, "field along c": -12.8, "mean": -0.785}, "equal_relaxation_times": {"field along a": 5.35, "field along c": -15.6, "mean": -1.62}}, "PBEsol": {"equal_mean_free_paths": {"field along a": 3.33, "field along c": -10.8, "mean": -1.4}, "equal_relaxation_times": {"field along a": 3.34, "field along c": -12.0, "mean": -1.78}}, "LAK": {"equal_mean_free_paths": {"field along a": 4.96, "field along c": -11.4, "mean": -0.509}, "equal_relaxation_times": {"field along a": 5.83, "field along c": -15.2, "mean": -1.18}}, "HSE06": {"equal_mean_free_paths": {"field along a": 7.13, "field along c": -14.6, "mean": -0.101}, "equal_relaxation_times": {"field along a": 8.03, "field along c": -17.2, "mean": -0.385}}, "r²SCAN with spin–orbit coupling": {"equal_mean_free_paths": {"field along a": 11.0, "field along c": -16.8, "mean": 1.71}, "equal_relaxation_times": {"field along a": 7.87, "field along c": -22.0, "mean": -2.07}}}, "its_mean_for_equal_paths": {"sign": "The methods disagree on its sign.", "range_across_methods_1e-10_m3_C": 3.11, "as_percent_of_their_mean_size": 350.0, "equal_times_give_the_opposite_sign_in": ["r²SCAN with spin–orbit coupling"]}, "from_that_mean": {"PBEsol": {"sign": "as of electrons", "Hall_density_1e22_per_cm3": 4.47, "Hall_density_per_atom": 0.905, "Hall_mobility_for_each_nm_of_path_cm2_V_s": 0.569}}, "by_band_in_r²SCAN_for_equal_paths": {"about": "The bands near the Fermi level, upwards in energy, but for those with next to no part. Two that a screw axis sticks together on a face of the zone count as one.", "bands": [{"percent_of_the_conductivity": 13.7, "part_of_the_mean_Hall_coefficient_1e-10_m3_C": 6.27}, {"percent_of_the_conductivity": 86.1, "part_of_the_mean_Hall_coefficient_1e-10_m3_C": -6.72}, {"percent_of_the_conductivity": 0.2, "part_of_the_mean_Hall_coefficient_1e-10_m3_C": -0.329}]}, "magnetoresistance": {"about": "The rise of the resistivity in a field, in % and to no finer than 0.001, for equal paths. It depends only on the field times the path. A mean is over fields and currents along x, y and z. These values have no lab check.", "transverse_mean": {"r²SCAN": {"100 T nm": 4.7, "1000 T nm": 69.0}, "PBEsol": {"100 T nm": 4.5, "1000 T nm": 78.0}, "LAK": {"100 T nm": 4.6, "1000 T nm": 67.0}, "HSE06": {"100 T nm": 4.7, "1000 T nm": 62.0}, "r²SCAN with spin–orbit coupling": {"100 T nm": 3.1, "1000 T nm": 53.0}}, "longitudinal_mean": {"r²SCAN": {"100 T nm": 2.4, "1000 T nm": 27.0}, "PBEsol": {"100 T nm": 2.3, "1000 T nm": 28.0}, "LAK": {"100 T nm": 2.5, "1000 T nm": 29.0}, "HSE06": {"100 T nm": 2.5, "1000 T nm": 27.0}, "r²SCAN with spin–orbit coupling": {"100 T nm": 1.2, "1000 T nm": 16.0}}, "in_r²SCAN_at_100_T_nm": {"field along x": {"current along x": 2.8, "current along y": 5.7, "current along z": 5.3}, "field along y": {"current along x": 5.7, "current along y": 2.9, "current along z": 5.3}, "field along z": {"current along x": 2.9, "current along y": 2.9, "current along z": 1.6}}}, "Fermi_surface": {"r²SCAN": {"rho_lambda_1e-16_ohm_m2": {"along a": 27.4, "along c": 24.0, "mean": 26.2}, "mean_speed_1e5_m_s": 4.04, "ballistic_conductance_1e15_S_m2": {"(0001)": 0.286, "(10-10)": 0.271, "(11-20)": 0.272, "(10-11)": 0.298}}, "PBEsol": {"rho_lambda_1e-16_ohm_m2": {"along a": 26.6, "along c": 21.3, "mean": 24.6}, "mean_speed_1e5_m_s": 3.75, "ballistic_conductance_1e15_S_m2": {"(0001)": 0.318, "(10-10)": 0.283, "(11-20)": 0.283, "(10-11)": 0.322}}, "LAK": {"rho_lambda_1e-16_ohm_m2": {"along a": 27.5, "along c": 24.5, "mean": 26.4}, "mean_speed_1e5_m_s": 4.21, "ballistic_conductance_1e15_S_m2": {"(0001)": 0.284, "(10-10)": 0.269, "(11-20)": 0.271, "(10-11)": 0.293}}, "HSE06": {"rho_lambda_1e-16_ohm_m2": {"along a": 27.7, "along c": 25.8, "mean": 27.0}, "mean_speed_1e5_m_s": 4.61, "ballistic_conductance_1e15_S_m2": {"(0001)": 0.269, "(10-10)": 0.265, "(11-20)": 0.267, "(10-11)": 0.285}}, "r²SCAN with spin–orbit coupling": {"rho_lambda_1e-16_ohm_m2": {"along a": 35.6, "along c": 28.8, "mean": 33.0}, "mean_speed_1e5_m_s": 3.42, "ballistic_conductance_1e15_S_m2": {"(0001)": 0.231, "(10-10)": 0.209, "(11-20)": 0.209, "(10-11)": 0.241}}}, "at_0_K": {"Hall_coefficient_1e-10_m3_C": {"r²SCAN": {"equal_mean_free_paths": {"field along a": 2.78, "field along c": -9.81, "mean": -1.42}, "equal_relaxation_times": {"field along a": 0.595, "field along c": -16.7, "mean": -5.17}}}, "largest_change_of_a_component_with_finer_meshes_and_sheets_in_r²SCAN": {"equal_mean_free_paths": {"1e-10_m3_C": 0.048, "percent_of_the_largest_component": 0.5}, "equal_relaxation_times": {"1e-10_m3_C": 0.04, "percent_of_the_largest_component": 0.2}}}, "copper_calculated_likewise": {"Hall_coefficient_at_295_K_1e-10_m3_C": {"with_the_phonons'_scattering": {"r²SCAN": -0.399, "PBEsol": -0.389, "RPBE": -0.477}, "equal_mean_free_paths": {"r²SCAN": -0.357, "PBEsol": -0.358, "LAK": -0.35, "HSE06": -0.375}, "equal_relaxation_times": {"r²SCAN": -0.452, "PBEsol": -0.453, "LAK": -0.444, "HSE06": -0.472}}, "transverse_magnetoresistance_at_100_T_nm_percent": {"r²SCAN": 0.027, "PBEsol": 0.027, "LAK": 0.027, "HSE06": 0.028}}, "structure_in_r²SCAN": {"conventional_cell": {"lengths_A": [8.5575, 8.5575, 5.749], "angles_deg": [90.0, 90.0, 120.0]}, "primitive_vectors_A": [[8.5575, 0.0, 0.0], [-4.2787, 7.411, 0.0], [0.0, 0.0, 5.749]], "fractional_sites": [["Hf", 0.3333, 0.6667, 0.0], ["Hf", 0.6667, 0.3333, 0.5], ["Hf", 0.6667, 0.3333, 0.0], ["Hf", 0.3333, 0.6667, 0.5], ["Hf", 0.2679, 0.0, 0.25], ["Hf", 0.0, 0.2679, 0.25], ["Hf", 0.7321, 0.7321, 0.25], ["Hf", 0.7321, 0.0, 0.75], ["Hf", 0.0, 0.7321, 0.75], ["Hf", 0.2679, 0.2679, 0.75], ["Zn", 0.0, 0.0, 0.0], ["Zn", 0.0, 0.0, 0.5], ["Sb", 0.6136, 0.0, 0.25], ["Sb", 0.0, 0.6136, 0.25], ["Sb", 0.3864, 0.3864, 0.25], ["Sb", 0.3864, 0.0, 0.75], ["Sb", 0.0, 0.3864, 0.75], ["Sb", 0.6136, 0.6136, 0.75]]}, "notes_on_the_results": {"doubts": ["In HSE06 the program warned of a possible lower state, with a gap or unpaired spins, though true metals can get that warning too. None was searched for.", "In r²SCAN its bands' parts of the mean Hall coefficient for equal paths nearly cancel, so unequal scattering could change even its sign."]}, "run_times": ["r²SCAN relaxation of the crystal, with a search for lower electronic states, in our DFT code (18 atoms): 125 s on 32 vCPUs (AMD EPYC).", "r²SCAN Fermi sheets at 295 K, with their orbits in a magnetic field, in our DFT code, in which at least one calculation stopped for want of memory: 611 s on 16 vCPUs (Intel Xeon).", "r²SCAN Fermi sheets at 295 K, with their orbits in a magnetic field, in our DFT code (18 atoms): 157 s on 16 vCPUs (Intel Xeon).", "r²SCAN Fermi sheets at 0 K, with their orbits in a magnetic field, in our DFT code, 2 runs (18 atoms): 115 to 250 s each on 16 vCPUs (Intel Xeon).", "PBEsol Fermi sheets at 295 K, with their orbits in a magnetic field, in our DFT code, in which at least one calculation stopped for want of memory: 972 s on 16 vCPUs (Intel Xeon).", "PBEsol Fermi sheets at 295 K, with their orbits in a magnetic field, in our DFT code (18 atoms): 258 s on 16 vCPUs (Intel Xeon).", "LAK Fermi sheets at 295 K, with their orbits in a magnetic field, in our DFT code, in which at least one calculation stopped for want of memory: 850 s on 16 vCPUs (Intel Xeon).", "LAK Fermi sheets at 295 K, with their orbits in a magnetic field, in our DFT code (18 atoms): 373 s on 16 vCPUs (Intel Xeon).", "HSE06 Fermi sheets at 295 K, with their orbits in a magnetic field, in our DFT code, in which at least one calculation stopped for want of memory: 808 s on 16 vCPUs (Intel Xeon).", "HSE06 Fermi sheets at 295 K, with their orbits in a magnetic field, in our DFT code (18 atoms): 156 s on 16 vCPUs (Intel Xeon).", "r²SCAN with spin–orbit coupling Fermi sheets at 295 K, with their orbits in a magnetic field, in our DFT code, in which at least one calculation stopped for want of memory: 2,132 s on 16 vCPUs (Intel Xeon).", "r²SCAN with spin–orbit coupling Fermi sheets at 295 K, with their orbits in a magnetic field, in our DFT code (18 atoms): 150 s on 16 vCPUs (AMD EPYC).", "r²SCAN Fermi sheets at 295 K, for the sum over their triangles, in our DFT code (18 atoms): 963 s on 16 vCPUs (AMD EPYC).", "PBEsol Fermi sheets at 295 K, for the sum over their triangles, in our DFT code (18 atoms): 379 s on 16 vCPUs (Intel Xeon).", "LAK Fermi sheets at 295 K, for the sum over their triangles, in our DFT code, 2 runs (18 atoms): 201 to 856 s each on 16 vCPUs (AMD EPYC).", "HSE06 Fermi sheets at 295 K, for the sum over their triangles, in our DFT code, 2 runs (18 atoms): 324 to 2,309 s each on 16 vCPUs (AMD EPYC, Intel Xeon).", "r²SCAN with spin–orbit coupling Fermi sheets at 295 K, for the sum over their triangles, in our DFT code, in which at least one calculation stopped for want of memory: 492 s on 16 vCPUs (AMD EPYC).", "r²SCAN with spin–orbit coupling Fermi sheets at 295 K, for the sum over their triangles, in our DFT code (18 atoms): 292 s on 32 vCPUs (AMD EPYC)."]}